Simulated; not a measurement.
{"formula": "Zr3RuGa3Ge2", "space_group": "P-62m", "property": "electric field gradients and quadrupole couplings", "method": {"name": "r²SCAN", "program": "dft", "known_error": "In our tests on 74 crystals, 83 quadrupole couplings of various elements lay typically 10% from the measured ones, and within 25% four times in five, though small ones can be far off."}, "notes": ["The gradients are for atoms at rest. Vzz is the tensor's principal value of largest size. A coupling is the size of eQVzz/h, for the isotope's tabulated quadrupole moment Q (Stone, IAEA, INDC(NDS)-0833, 2021)."], "caution": "Some of these results are doubtful; see the notes after them.", "values": {"sites": {"Zr": {"Vzz_1e21_V_per_m2": 3.68, "asymmetry": 0.23, "isotope": "91Zr", "quadrupole_coupling_size_MHz": 15.7, "highest_NQR_line_MHz": 4.65}, "Ru": {"Vzz_1e21_V_per_m2": 2.12, "asymmetry": 0.0, "isotope": "101Ru", "quadrupole_coupling_size_MHz": 23.6, "highest_NQR_line_MHz": 7.08}, "Ga": {"Vzz_1e21_V_per_m2": -9.64, "asymmetry": 0.18, "Vzz_axis": "along c", "isotope": "69Ga", "quadrupole_coupling_size_MHz": 39.8, "highest_NQR_line_MHz": 20.0}, "Ge": {"Vzz_1e21_V_per_m2": -8.33, "asymmetry": 0.0, "isotope": "73Ge", "quadrupole_coupling_size_MHz": 39.5, "highest_NQR_line_MHz": 6.58}}}, "structure": {"cell": {"a": 6.683, "c": 4.029}, "sites": [["Zr", "3f", 0.4122, 0, 0], ["Ru", "1a", 0, 0, 0], ["Ga", "3g", 0.762, 0, 0.5], ["Ge", "2d", "1/3", "2/3", 0.5]], "relaxed_in": "r²SCAN", "starting_structure": "a calculated one from the Alexandria database"}, "ground_state": {"method": "r²SCAN", "program": "dft", "energy_above_hull_meV_per_atom": 86, "magnetic_order": "none"}, "notes_on_the_results": {"notes": ["By Löwdin's projections, Ga's p orbital along the axis of Vzz holds 0.94 electrons, and the two across it 0.69 each on average. These counts move charge from anions to cations, so they compare only between sites with like neighbours, and to about 0.03 electron. In our tests such counts followed large changes of a gradient, but not always those of about 10%.", "At Zr, Ru and Ge, a coarser mesh of k-points may change the gradient by up to a quarter, or by 0.04 × 10²¹ V/m² where it is small."]}, "run_times": {"this_property": ["r²SCAN single point with electric field gradients (9 atoms, 2,880 k-points): 21 s on 16 vCPUs (AMD EPYC).", "r²SCAN single point with electric field gradients (9 atoms, 1,600 k-points): 76 s on 4 vCPUs (Intel Xeon).", "r²SCAN single point (9 atoms, 768 k-points, spin-polarised): 3.1 min on 4 vCPUs (Intel Xeon).", "Together these used 23 vCPU-minutes."]}}